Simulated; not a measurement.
{"formula": "GdPSe3S", "space_group": "P-1", "property": "Mössbauer parameters", "of": {"nucleus": "155Gd"}, "method": {"name": "r²SCAN+rVV10", "program": "dft", "known_error": "In our tests its isomer shifts missed 17 measured ones by 0.02 mm/s on average, of a range of 0.7."}, "notes": ["The parameters are for atoms at rest. Velocities are for the γ ray of 86.5 keV. The coupling is eQVzz, for the ground level's tabulated quadrupole moment Q of +1270 mb (Stone, IAEA, INDC(NDS)-0833, 2021).", "The isomer shift is against a source in SmPd₃, from the density at the nucleus by a straight line that is fitted to the measured shifts of 17 sites. Thirteen of those sites are in closely related silicides, and none is in an oxide. In our tests on three metals, Vzz was 0.4 to 1.6 times the measured one.", "Spin–orbit coupling is left out, which can move the gradients at and beside Gd. In our tests it moved some heavy elements' by next to nothing, and Bi's in Bi₂Se₃ by over half.", "The gradients are those of the magnetic state, whose order, uneven filling of the orbitals or slight distortion can give a site a gradient or an asymmetry that the structure's symmetry forbids.", "The remaining notes are on the crystal's structure and ground state.", "The gap in r²SCAN+rVV10 is typically 20 to 30% too narrow, by our tests.", "r²SCAN+rVV10 can choose the wrong magnetic order, or give one to a crystal that really has none."], "caution": "The crystal's structure or ground state is in some doubt; see the notes after the results.", "structure": {"cell": {"a": 6.599, "b": 6.74, "c": 7.076, "alpha": 88.02, "beta": 87.64, "gamma": 85.19}, "sites": [["Gd", "2i", 0.2064, 0.2121, 0.0623], ["P", "2i", 0.2973, 0.7571, 0.7931], ["Se", "2i", 0.1042, 0.5097, 0.7484], ["Se", "2i", 0.3741, 0.7651, 0.0973], ["Se", "2i", 0.4343, 0.2563, 0.3922], ["S", "2i", 0.0962, 0.0038, 0.7451]], "relaxed_in": "r²SCAN+rVV10", "starting_structure": "a calculated one from the Open Quantum Materials Database"}, "values": {"sites": {"Gd": {"isomer_shift_mm_per_s": 0.56, "quadrupole_coupling_mm_per_s": -3.58, "Vzz_1e21_V_per_m2": -8.14, "asymmetry": 0.46, "Vzz_axis": "at 33° to its shortest bond (to S)"}}}, "ground_state": {"method": "r²SCAN+rVV10", "program": "dft", "energy_above_hull_meV_per_atom": 5, "magnetic_order": "antiferromagnetic", "kind_of_order_is_decided_in_this_method": false}, "notes_on_the_results": {"notes": ["No hyperfine field is given, since in our tests at Eu and Gd its contact part was 3 to 8 times the whole measured field.", "The remaining notes are on the crystal's structure and ground state.", "The magnetic order is undecided, since the lowest states are too close to rank with confidence.", "The gap depends on the order: in r²SCAN+rVV10 and on the same k-points, another state, with a net moment of 7.0 μB per formula unit, has a gap that is 0.12 eV narrower."]}, "run_times": {"this_property": ["r²SCAN+rVV10 single point with electric field gradients (24 atoms, 64 k-points, spin-polarised): 5.2 min on 16 vCPUs (Intel Xeon)."]}}